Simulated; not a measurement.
{"material": "amorphous SiO₂/largely crystalline HfO₂ with an oxide layer of Ti, at 3.6×10¹⁴ cations/cm²", "family": "thinner and thicker dipole layers between amorphous silica and largely crystalline hafnia", "design": {"dopant": "Ti", "codopant": null, "share": 50, "cations": 4}, "added_cations_1e14_per_cm2": {"Ti": 3.63}, "method": "Learned potentials made this structure. NEP89 quenched the two films, and PET-MAD relaxed them, and then, with every mass set to 25 u, melted the middle of the stack at 5000 K, held it at 3200 K for 4.5 ps, cooled it to 1400 K in 9 ps and then to 100 K, and relaxed it. r²SCAN at 500 eV (PAW, Γ point, dipole correction) then relaxed it for up to 12 steps, towards 0.12 eV/Å. Atoms tagged 0 stayed where the potentials put them, and those tagged 2 moved as one body. The undoped stacks' and crystalline oxides' values were calculated beforehand in the DFT code, with the same PAW files. A threshold shift is the vacuum step of a blank, which is the same stack with a layer of HfO₂, less this stack's. The blank's layer has as many cations as this one. What HSE06 adds to the blank is taken from a blank with eight. No cell was tested for whether bonds still join the silica to the hafnia.", "check_against_measurements": "At this dose the method failed its check. With La, Al and Y, mean shifts from the blank were 0.165 V off, where predicting no shift gives 0.166, though the three came out in the measured order. From the stack with no layer, which wasn't the check's zero, they were 0.05 V off. The measured values were interpolated or scaled from other doses, and the other elements and quantities are unchecked at this one. Measured with Ti alone, in other stacks: about +0.25 V for 1 nm of its oxide (Maeng et al., Applied Physics Letters 96, 082905, 2010).", "limits": "There is no silicon channel, gate metal or fixed charge, and the layer was put at the interface by hand. The potentials have no explicit long-range electrostatics. PET-MAD's energies favour large dipoles more than r²SCAN's do, so it probably exaggerates differences between layers. The slab's free faces can set its gap. The melt's height is fixed by an assumed volume for each oxide, which the added thickness mostly repeats.", "note": "This is one small glass. Its step scatters from glass to glass by 0.6 to 1.2 V, depending on the layer, so only the mean of many is a prediction. A state's shares are as the DFT code divides it among the atoms, and another division would give other shares.", "zero_of_the_shifts": "The blank only adds HfO₂ to HfO₂, which should shift nothing, yet its vacuum step lies 0.21 ± 0.05 V from that of the stack with no layer, for an unknown cause. So the zero of these shifts is unsure by about that much, and those from the blank were mostly more negative than the measured ones. This layer's mean shift is negative from the blank and positive from the stack with no layer, so the calculation doesn't show which way it moves a threshold.", "threshold_shift_of_all_cells_V": {"mean": -0.083, "standard_error": 0.065, "cells": 126, "mean_from_the_stack_with_no_layer": 0.122}, "r2SCAN": {"vacuum_step_hafnia_less_silica_eV": -1.501, "slab_gap_eV": 3.325, "highest_filled_state_shares": {"Si": 0.0, "O": 0.96, "Hf": 0.03, "Ti": 0.01}, "lowest_empty_state_shares": {"Si": 0.02, "O": 0.22, "Hf": 0.01, "Ti": 0.76}, "threshold_shift_V": 0.1, "largest_force_left_eV_per_angstrom": 0.113, "dopants": {"Ti": {"effective_coordination_number": 3.62, "oxygen_bond_angstrom": 1.816, "share_of_its_oxygens_on_Si": 0.46, "share_of_its_oxygens_on_Hf": 0.54}}, "Si_O_Si_bridges": 38, "oxygens_on_one_Si": 20, "O_O_bonds": 0}, "structure_from_the_learned_potentials": {"cell_angstrom": [10.5, 10.5, 28.0], "elements": "Si O O Si Si Si Si O O Si Si O Si O O O O O O Si O O Si O O O O Si O Si O Si O O O O O O Si O O O Si O Si O Si Si O Si O Si Si O O Si O O O O O O O Si O Si O O O O O O O O O Hf Hf Hf O O O Hf O Hf O Hf O Hf Hf Hf O O O Hf O O Hf Hf O O Hf Hf O O O Hf O O Hf O O Hf O O O O O Hf Hf O O Hf O O Hf O O Hf Hf O O O O O O O O O O O Hf O O O O O Ti O Ti O Ti Ti O O O O", "tags": "000110000011010101110110011001011111011101001111100011011110010010101010121212222212222122112112112121211122111211212122112212222111211211211122111111111111", "positions_angstrom": [[0.76, 0.581, 6.083], [4.452, 4.374, 8.249], [8.65, 3.185, 6.972], [10.245, 0.548, 15.703], [9.252, 3.54, 10.511], [4.683, 7.5, 6.782], [5.706, 1.906, 6.176], [0.191, 9.733, 6.79], [2.17, 0.05, 5.431], [8.631, 1.666, 6.383], [6.432, 6.784, 10.816], [5.044, 6.325, 10.114], [9.533, 9.768, 7.932], [3.812, 6.397, 17.107], [4.379, 6.017, 6.17], [9.54, 4.529, 11.773], [1.183, 1.844, 7.008], [3.004, 2.266, 12.37], [6.923, 2.972, 16.107], [7.216, 1.839, 11.645], [5.341, 3.475, 5.911], [5.424, 10.091, 9.715], [4.364, 3.298, 15.195], [3.704, 10.429, 7.686], [3.813, 7.754, 8.138], [3.61, 8.374, 10.695], [10.111, 2.149, 10.493], [9.352, 4.511, 7.576], [2.787, 3.875, 6.272], [9.566, 7.278, 14.444], [4.206, 8.718, 5.792], [7.831, 4.33, 15.773], [10.057, 10.086, 9.442], [4.268, 3.448, 16.877], [0.984, 0.62, 14.665], [5.613, 1.971, 11.553], [7.197, 1.58, 5.633], [6.228, 8.308, 11.346], [3.225, 4.394, 9.335], [6.724, 5.931, 12.156], [8.646, 0.603, 7.625], [3.868, 3.878, 10.713], [1.56, 3.396, 7.22], [2.054, 3.38, 8.765], [3.733, 7.127, 9.634], [0.379, 3.386, 13.594], [9.672, 4.444, 13.373], [4.096, 2.328, 11.142], [2.6, 9.13, 13.647], [7.62, 7.162, 7.931], [9.89, 1.242, 5.39], [4.726, 0.668, 8.716], [4.966, 9.297, 11.108], [9.018, 10.256, 14.868], [8.622, 8.436, 7.928], [9.714, 0.566, 10.698], [7.425, 6.789, 9.518], [3.791, 1.477, 9.796], [8.284, 4.17, 14.217], [9.582, 4.357, 9.172], [0.354, 4.46, 6.941], [2.244, 5.411, 12.626], [4.675, 0.869, 5.456], [4.265, 4.461, 6.625], [8.099, 0.577, 11.043], [3.661, 10.243, 6.06], [2.633, 5.916, 9.555], [8.454, 5.859, 7.347], [9.524, 7.588, 16.052], [5.608, 1.663, 7.793], [7.71, 3.11, 10.755], [6.298, 7.531, 7.044], [2.481, 1.066, 18.467], [6.624, 1.52, 22.608], [7.662, 7.536, 17.769], [5.186, 1.519, 21.082], [7.583, 1.248, 15.071], [10.441, 5.014, 21.078], [6.298, 10.268, 20.795], [9.069, 5.013, 22.546], [3.772, 6.774, 20.603], [10.436, 1.518, 21.079], [10.075, 5.013, 19.019], [5.183, 8.52, 21.088], [3.77, 10.272, 20.6], [7.771, 10.267, 22.18], [9.03, 3.259, 20.595], [7.618, 8.703, 15.953], [7.774, 6.767, 22.18], [7.774, 3.264, 22.178], [6.366, 10.16, 14.912], [5.783, 5.037, 18.791], [3.812, 8.524, 22.56], [9.835, 3.228, 18.109], [4.379, 7.07, 13.598], [9.024, 6.769, 20.596], [4.388, 10.29, 14.521], [9.3, 10.324, 18.473], [1.372, 8.519, 22.607], [9.051, 4.664, 16.766], [2.521, 6.769, 22.185], [6.208, 3.17, 18.16], [6.307, 3.267, 20.787], [7.966, 2.508, 18.405], [0.123, 10.223, 17.0], [3.048, 2.92, 18.591], [1.057, 3.266, 20.787], [6.63, 5.015, 22.608], [2.838, 7.02, 18.772], [0.119, 8.231, 13.658], [5.193, 4.388, 14.35], [2.523, 3.267, 22.181], [10.314, 1.479, 19.004], [4.799, 8.221, 18.797], [1.05, 6.769, 20.794], [4.979, 1.821, 18.901], [1.048, 10.27, 20.794], [9.621, 6.757, 18.049], [2.519, 10.27, 22.184], [9.064, 8.519, 22.55], [10.12, 5.838, 14.024], [6.086, 6.225, 14.056], [3.814, 1.519, 22.556], [3.779, 3.265, 20.599], [2.23, 5.128, 16.64], [6.299, 6.77, 20.796], [1.377, 5.016, 22.607], [10.435, 8.52, 21.08], [5.19, 5.016, 21.083], [5.865, 7.758, 15.79], [6.773, 5.516, 15.998], [7.76, 10.304, 17.214], [9.02, 10.27, 20.593], [1.325, 3.394, 17.36], [2.78, 3.753, 14.917], [6.624, 8.518, 22.61], [4.624, 1.758, 14.768], [10.022, 8.491, 18.961], [1.372, 1.522, 22.609], [2.73, 4.925, 18.78], [5.772, 6.8, 17.614], [3.832, 10.013, 16.451], [3.818, 5.018, 22.552], [9.064, 1.514, 22.553], [7.57, 1.819, 13.23], [2.208, 8.868, 18.597], [3.453, 10.071, 18.252], [2.096, 6.456, 15.089], [2.121, 3.719, 13.158], [7.965, 7.485, 14.154], [2.599, 7.065, 13.57], [0.926, 9.836, 13.381], [0.176, 0.019, 11.889], [1.108, 6.527, 17.563], [4.711, 10.111, 12.464], [9.442, 1.934, 16.048]]}, "structure_after_r2SCAN": {"cell_angstrom": [10.5, 10.5, 28.0], "elements": "Si O O Si Si Si Si O O Si Si O Si O O O O O O Si O O Si O O O O Si O Si O Si O O O O O O Si O O O Si O Si O Si Si O Si O Si Si O O Si O O O O O O O Si O Si O O O O O O O O O Hf Hf Hf O O O Hf O Hf O Hf O Hf Hf Hf O O O Hf O O Hf Hf O O Hf Hf O O O Hf O O Hf O O Hf O O O O O Hf Hf O O Hf O O Hf O O Hf Hf O O O O O O O O O O O Hf O O O O O Ti O Ti O Ti Ti O O O O", "tags": "000110000011010101110110011001011111011101001111100011011110010010101010121212222212222122112112112121211122111211212122112212222111211211211122111111111111", "positions_angstrom": [[0.76, 0.581, 6.083], [4.452, 4.374, 8.249], [8.65, 3.185, 6.972], [10.507, 0.444, 15.509], [9.367, 3.502, 10.491], [4.683, 7.5, 6.782], [5.706, 1.906, 6.176], [0.191, 9.733, 6.79], [2.17, 0.05, 5.431], [8.631, 1.666, 6.383], [6.482, 6.744, 10.771], [5.08, 6.305, 10.083], [9.533, 9.768, 7.932], [4.089, 6.215, 16.952], [4.379, 6.017, 6.17], [9.795, 4.49, 11.702], [1.183, 1.844, 7.008], [3.146, 2.144, 12.36], [7.177, 2.834, 15.964], [7.321, 1.795, 11.617], [5.341, 3.475, 5.911], [5.472, 10.067, 9.654], [4.597, 3.159, 15.046], [3.704, 10.429, 7.686], [3.813, 7.754, 8.138], [3.667, 8.356, 10.687], [10.22, 2.112, 10.418], [9.352, 4.511, 7.576], [2.787, 3.875, 6.272], [9.824, 7.185, 14.294], [4.206, 8.718, 5.792], [8.065, 4.197, 15.634], [10.125, 10.049, 9.408], [4.53, 3.307, 16.72], [1.248, 0.541, 14.477], [5.726, 1.946, 11.44], [7.197, 1.58, 5.633], [6.293, 8.268, 11.294], [3.235, 4.375, 9.342], [6.86, 5.852, 12.046], [8.646, 0.603, 7.625], [3.887, 3.827, 10.712], [1.56, 3.396, 7.22], [2.054, 3.38, 8.765], [3.76, 7.107, 9.626], [0.567, 3.272, 13.538], [9.903, 4.367, 13.292], [4.188, 2.277, 11.114], [2.826, 9.01, 13.565], [7.62, 7.162, 7.931], [9.89, 1.242, 5.39], [4.726, 0.668, 8.716], [5.047, 9.265, 11.041], [9.284, 10.163, 14.667], [8.622, 8.436, 7.928], [9.823, 0.539, 10.654], [7.467, 6.762, 9.491], [3.79, 1.44, 9.795], [8.479, 4.117, 14.066], [9.582, 4.357, 9.172], [0.354, 4.46, 6.941], [2.396, 5.344, 12.525], [4.675, 0.869, 5.456], [4.265, 4.461, 6.625], [8.214, 0.546, 11.008], [3.661, 10.243, 6.06], [2.659, 5.898, 9.578], [8.454, 5.859, 7.347], [9.792, 7.494, 15.896], [5.608, 1.663, 7.793], [7.84, 3.103, 10.812], [6.298, 7.531, 7.044], [2.73, 0.912, 18.389], [6.972, 1.324, 22.392], [7.926, 7.396, 17.597], [5.534, 1.323, 20.866], [7.8, 1.072, 14.999], [10.789, 4.819, 20.862], [6.646, 10.072, 20.58], [9.417, 4.818, 22.33], [4.12, 6.579, 20.387], [10.784, 1.323, 20.863], [10.39, 4.831, 18.817], [5.531, 8.325, 20.872], [4.118, 10.076, 20.384], [8.119, 10.072, 21.964], [9.378, 3.063, 20.379], [7.85, 8.542, 15.792], [8.122, 6.571, 21.965], [8.123, 3.068, 21.962], [6.585, 9.994, 14.785], [6.069, 4.855, 18.635], [4.161, 8.328, 22.344], [10.115, 3.05, 17.914], [4.606, 6.959, 13.468], [9.372, 6.573, 20.38], [4.598, 10.149, 14.427], [9.616, 10.143, 18.256], [1.72, 8.324, 22.391], [9.304, 4.527, 16.604], [2.869, 6.573, 21.969], [6.492, 2.986, 18.007], [6.655, 3.072, 20.571], [8.249, 2.338, 18.225], [0.406, 10.07, 16.769], [3.321, 2.757, 18.409], [1.406, 3.071, 20.571], [6.978, 4.819, 22.392], [3.115, 6.853, 18.606], [0.342, 8.132, 13.463], [5.434, 4.246, 14.21], [2.871, 3.071, 21.966], [10.609, 1.296, 18.793], [5.093, 8.053, 18.624], [1.398, 6.573, 20.578], [5.282, 1.6, 18.69], [1.396, 10.074, 20.578], [9.901, 6.581, 17.87], [2.867, 10.074, 21.968], [9.413, 8.323, 22.335], [10.394, 5.733, 13.962], [6.293, 6.086, 13.955], [4.162, 1.324, 22.341], [4.127, 3.07, 20.383], [2.489, 4.98, 16.482], [6.647, 6.574, 20.581], [1.725, 4.82, 22.392], [10.783, 8.324, 20.864], [5.538, 4.82, 20.868], [6.097, 7.596, 15.642], [6.999, 5.364, 15.898], [8.052, 10.179, 17.009], [9.368, 10.074, 20.378], [1.609, 3.218, 17.177], [3.026, 3.654, 14.771], [6.973, 8.322, 22.394], [4.841, 1.612, 14.666], [10.328, 8.314, 18.755], [1.72, 1.326, 22.393], [2.974, 4.755, 18.615], [6.049, 6.623, 17.464], [4.091, 9.877, 16.367], [4.166, 4.822, 22.336], [9.412, 1.318, 22.337], [7.655, 1.739, 13.199], [2.487, 8.704, 18.492], [3.717, 9.928, 18.157], [2.353, 6.365, 14.973], [2.287, 3.646, 13.05], [8.215, 7.351, 14.009], [2.824, 6.971, 13.449], [1.164, 9.741, 13.22], [0.332, -0.014, 11.8], [1.382, 6.392, 17.393], [4.846, 10.112, 12.378], [9.709, 1.815, 15.909]]}, "run_times": ["melt and quench of 2 cells with the learned potential PET-MAD, 64 runs (156 atoms): 2,020 to 5,730 s each on 4 vCPUs (AMD EPYC, Intel Xeon).", "r²SCAN relaxation, 128 runs (156 atoms): 102 to 724 s each on 16 vCPUs (AMD EPYC, Intel Xeon).", "HSE06 single point, 4 runs (156 atoms): 364 to 575 s each on 16 vCPUs (AMD EPYC)."]}